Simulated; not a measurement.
{"formula": "Ir2Al9", "space_group": "P2_1/c", "property": "a calculation that gave no result", "of": {"calculation": "a search for hops in a learned potential", "settings": {"ion": "Al", "by": "interstitial"}}, "method": {"name": "a search for hops in a learned potential, for the crystal as relaxed in r²SCAN", "program": "UPET 0.3.1, and the DFT code"}, "structure": {"cell": {"a": 6.356, "b": 6.434, "c": 8.709, "beta": 95.09}, "sites": [["Ir", "4e", 0.2637, 0.1232, 0.8312], ["Al", "2a", 0, 0, 0], ["Al", "4e", 0.0984, 0.714, 0.2258], ["Al", "4e", 0.2142, 0.1045, 0.5393], ["Al", "4e", 0.3879, 0.6933, 0.4983], ["Al", "4e", 0.4023, 0.0198, 0.272]], "relaxed_in": "r²SCAN", "starting_structure": "a measured one from the Crystallography Open Database"}, "ground_state": {"method": "r²SCAN", "program": "dft", "energy_above_hull_meV_per_atom": 0, "magnetic_order": "none"}, "notes_on_the_results": {"notes": ["No barrier is given for interstitial Al, since the search in the learned potential failed to reach the saddle of a hop that may decide the barrier, and a second search, in PET-OMat, gave no sound path either. So DFT had no sound path to calculate. The search ran in the learned potential PET-MAD, in a supercell of 88 atoms that repeats every 12.2 Å, with the crystal's lattice held. The interstitial and its saddles were then relaxed again in a cell of 264 atoms (12.9 Å), whose energies are given. The interstitial can rest in several forms. Form A is a pair of Al atoms 2.59 Å apart that share one Al1 site. Form B, which is 0.76 eV higher, is a pair of Al atoms 2.54 Å apart that share one Al3 site. Form C, which is 0.76 eV higher, is at (0.09, 0.98, 0.37), with 6 Al at 2.50 to 2.83 Å and 2 Ir at 2.61 to 2.72 Å. Energies are counted from the interstitial's lowest form. The interstitial's lowest hops are one from form B to form C, in which 3 atoms move together, by 3.34, 2.13 and 0.84 Å, with its saddle at 0.94 eV (1.39 in the smaller cell); one from form A to form A, in which 4 atoms move together, by 2.50, 2.25, 1.30 and 1.30 Å, at 1.06 eV; one from form B to form C, in which 3 atoms move together, by 3.35, 3.22 and 0.84 Å, at 1.30 eV; one from form B to form B, in which 4 atoms move together, by 3.35, 3.22, 0.84 and 0.84 Å, at 1.31 eV; another from form B to form C, in which 3 atoms move together, by 3.35, 3.22 and 0.84 Å, at 1.33 eV. Of 80 candidate hops, 17 were followed to a saddle. As the potential relaxes them, without DFT, the hops that it followed to a saddle cross the crystal in the bc plane at 1.06 eV, which is at best an upper limit. That figure doesn't count as a value. Halfway along, and roughly relaxed by the potential in the smaller cell, 2 hops whose saddles weren't reached lie at 0.69 eV (though its saddle is probably over 0.74) and 0.81 eV. The search broke down there, so that is no result. The search was then repeated with PET-OMat as the potential. As the potential relaxes them, without DFT, the hops that it followed to a saddle cross the crystal in the bc plane at 1.10 eV, which is at best an upper limit. That figure doesn't count as a value. Halfway along, and roughly relaxed by the potential in the smaller cell, one hop whose saddle wasn't reached lies at 0.09 eV. The search broke down there, so that is no result. Its band had its highest image at 3.37 eV when given up, which is no result either. Every barrier, place, length and energy here, but the perfect crystal's, comes from structures that the learned potential relaxed and DFT didn't. Fixed settings of the search for hops, unless a run says otherwise: BFGS relaxes the defect's forms to 0.015 eV/Å or for 150 steps, whichever comes first. A band starts with 5 to 9 images between its ends, and has springs of 1 eV/Å² and the improved tangent. FIRE moves it to 0.3 eV/Å or for 25 steps, and then, with its top image climbing and looser limits for the others, to 0.04 eV/Å or for 80 steps. A band that passes a resting place is split there. A top image that hasn't settled is then moved on its own, by BFGS. A hop is given up if its ends relax to other places, if over 0.12 eV/Å is left on its top image, or if an atom jumps over 2.2 Å between images. In a larger cell BFGS relaxes each form and saddle to 0.01 eV/Å or for 110 steps, with a saddle kept from moving along its band. Any band still running 120 minutes into the search is stopped, and so is any relaxation at 180 minutes. Within one search, any second potential only recalculates the energies, with no atom moved, and its figures aren't given here.", "In hindsight, the atoms don't move in step in the hops whose moves are 3.34, 2.13 and 0.84 Å; and 3.35, 3.22, 0.84 and 0.84 Å, though they're said to move together. At the top of each path, at least one of them has under a third of the fastest one's pace, for the length of its move."]}, "run_times": {"this_calculation": ["The learned potential PET-MAD, relaxations and nudged elastic bands for an interstitial's hops (89 atoms, at least 17 paths, minima and saddles relaxed again with 265 atoms): 2.1 h on 16 vCPUs (AMD EPYC).", "The learned potential PET-OMat, relaxations and nudged elastic bands for an interstitial's hops (89 atoms, at least 6 paths, minima and saddles relaxed again with 265 atoms): 32 min on 16 vCPUs (AMD EPYC).", "Together these used 43 vCPU-hours."]}}